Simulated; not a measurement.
{"formula": "Cu3AsS4", "space_group": "Pmn2_1", "property": "doping limits", "method": {"name": "r²SCAN supercells of the charged native defects, at one k-point, corrected for their size, and set against HSE06's band edges", "program": "VASP 6.6.1, with our DFT code for the band edges and the permittivity, and pydefect 0.10.1 for the correction", "known_error": "Where two crystals' limits differed by 0.75 eV or more, the one with the lower value had reached the higher measured carrier density in 26 of 26 p-type pairs, mostly against three oxides, and 36 of 47 n-type ones, and in wide gaps the limits can be too hopeful by 0.7 eV or more."}, "notes": ["A limit is the Fermi level at which the first of these native defects costs nothing, and says nothing of whether a dopant dissolves or is shallow.", "The remaining notes are on the crystal's structure and ground state.", "r²SCAN puts Cu's and Ag's filled d levels too high, so such a compound's gap is typically 0.6 to 1.1 eV too narrow, and can close."], "caution": "Some of these results are doubtful; see the notes after them.", "structure": {"cell": {"a": 7.373, "b": 6.407, "c": 6.127}, "sites": [["Cu", "2a", 0, 0.1595, 0], ["Cu", "4b", 0.2494, 0.3285, 0.5047], ["As", "2a", 0, 0.83, 0.498], ["S", "2a", 0, 0.1575, 0.3719], ["S", "2a", 0, 0.8268, 0.8646], ["S", "4b", 0.2489, 0.6626, 0.3747]], "relaxed_in": "r²SCAN", "starting_structure": "a measured one from the Crystallography Open Database"}, "values": {"host_band_gap_eV": 0.94, "p_type_limit_above_valence_band_eV": -1.13, "n_type_limit_below_conduction_band_eV": 0.42, "growth_for_these_limits": "the only one that competing phases leave"}, "ground_state": {"method": "r²SCAN", "program": "our DFT code", "energy_above_hull_meV_per_atom": 24, "magnetic_order": "none"}, "notes_on_the_results": {"notes": ["The limits are from vacancies of Cu, As and S; the vacancy of a whole AsS₄ ion; interstitial Cu, As and S; the antisites S on Cu, S on As, Cu on S, As on Cu, Cu on As and As on S. Net charges are in brackets, with any spin. With its electrons paired, each is taken at its usual charges, or, if it has none, at growing charges of both signs, up to one that is too great for it, and beyond 4 only as far as its ions' full charges lead. Unpaired electrons are tried where one of those states has a level for them. A listed state needn't be the defect's stable one anywhere in the gap, and at a high charge may include carriers that the host traps beside it. No molecular ion was calculated as an interstitial. The supercell has 64 atoms, and its images lie 11.5 Å apart. There, at one mean-value k-point, away from Γ, VASP relaxed 72 defect structures with PBEsol, and then, with r²SCAN, each defect's best at each charge that it held. A relaxation stops, often at its first step in the second functional, once it is predicted to gain under 4 meV more in the first or 8 meV in the second, and that gain is counted. One that runs out of steps may have up to 50 meV left. The size correction (after Kumagai and Oba) uses a static permittivity of 13.2 to 14.4 by axis, from our DFT code's perturbation theory with r²SCAN. That functional gives this crystal a direct gap of only 0.16 eV, so the permittivity is a rough one, from a coarse k-mesh that avoids the points of high symmetry.", "Aligned by the mean electrostatic potential, HSE06's valence-band top lies 0.61 eV below r²SCAN's, and its conduction-band bottom 0.15 eV above r²SCAN's, whose gap is 0.18 eV with the supercell's settings. The chemical potentials are bounded by the crystal's competing phases, calculated in our DFT code with r²SCAN at 0 K. Any lower form of its own formula is ignored. These energies put the crystal 24 meV per atom above its competing phases of other formulas, which is within the functional's error, so it is taken as level with them, which narrows the chemical potentials' range or fixes them.", "p-type limit: −1.13 eV, counted from the valence-band top into the gap, and so inside the band. Only with the Fermi level there would interstitial Cu (+) cost nothing. This is with chemical potentials, counted from the elements at 0 K, of −0.59 eV for Cu, −0.70 eV for As and 0.00 eV for S, in equilibrium with elemental S, solid Cu₉As₄S₁₂ (structure by analogy) and solid CuS from our own calculations. The limit depends on how stable solid Cu₉As₄S₁₂ really is, for which only a predicted structure was used.", "In that growth, with the Fermi level at the valence-band top, the formation energies, in the order in which the donors would pin it, are 1.13 eV for interstitial Cu (+), 1.25 eV for S on Cu (+), 4.13 eV for the AsS₄ vacancy (3+), 2.00 eV for Cu on S (+) and 2.80 eV for interstitial As (+). Interstitial Cu (+) has 4 S at 2.40 to 2.91 Å and 5 Cu at 2.52 to 2.80 Å.", "n-type limit: 0.42 eV, counted from the conduction-band bottom into the gap. With the Fermi level there, the Cu vacancy (−) costs nothing. This is in the same growth. The limit depends on how stable solid Cu₉As₄S₁₂ and solid CuS really are, for which only a predicted structure was used.", "In that growth, with the Fermi level at the conduction-band bottom, the formation energies, in the order in which the acceptors would pin it, are −0.42 eV for the Cu vacancy (−), 0.01 eV for Cu on As (2−), 0.93 eV for the S vacancy (2−), 2.03 eV for the As vacancy (3−), 2.13 eV for Cu on S (3−), 1.87 eV for As on S (2−, spin 1/2), 1.94 eV for the As vacancy (2−, spin 1/2), 2.07 eV for Cu on S (−) and 2.11 eV for As on S (−). Where a defect costs more at a greater charge, by these energies it never takes that charge with the Fermi level in the gap. Around the Cu vacancy (−), its 4 nearest S (at first 2.28 to 2.31 Å away) move about 0.05 Å inwards.", "The S vacancy (2+), the S vacancy (+), interstitial As (5+), interstitial As (3+), interstitial As (4+), interstitial As (2+), S on Cu (3+), S on Cu (2+), S on As (+), Cu on S (3+), Cu on S (2+), As on Cu (4+), As on Cu (2+), As on Cu (3+) and As on Cu (+) are left out, since each doesn't hold that charge here, and takes electrons from the valence band or from distant atoms. The As vacancy (5−), the As vacancy (4−), interstitial S (2−), Cu on As (4−) and Cu on As (3−) are left out, since each doesn't hold that charge here, and gives electrons to the conduction band or to distant atoms. Whether a defect holds a charge was tested only in PBEsol or r²SCAN, so a state that is left out might be held with the Fermi level between r²SCAN's band edge and HSE06's. The p-type limit lies beyond r²SCAN's own band edge, so such a state could pin the Fermi level sooner. A hole or an electron in a wide orbital that is made of a band's own states is taken to move with that band's edge from r²SCAN to HSE06. The formation energies above include that change, which is 0.15 eV for the As vacancy (2−, spin 1/2) and 0.30 eV for As on S (−). Far inside a band, a charge state that wasn't calculated can form first. So may one that the defect doesn't hold at the band's edge. Such a limit can therefore be too hopeful, by up to about 1 eV.", "Another form of this crystal is 2 meV per atom lower, so this one may be unstable to a distortion that this supercell can't hold."]}, "run_times": {"this_property": ["Our DFT code, r²SCAN single point (16 atoms, 36 k-points): 14 s on 4 vCPUs (AMD EPYC).", "Our DFT code, HSE06 single point with band energies, 2 runs (16 atoms, 54 k-points): 2.5 min (bands at 2 k-points) and 2.8 min (bands at 4 k-points) on 16 vCPUs (AMD EPYC).", "Our DFT code, HSE06 single point (16 atoms, 54 k-points): 87 s on 16 vCPUs (AMD EPYC).", "Our DFT code, r²SCAN single point with band energies (16 atoms, 64 k-points, bands at 4 k-points): 14 s on 4 vCPUs (AMD EPYC).", "Our DFT code, r²SCAN DFPT permittivity and Born charges with their ground state (16 atoms, 36 k-points): 4.2 min on 16 vCPUs (AMD EPYC).", "Our DFT code, r²SCAN DFPT Γ-point phonons with their ground state (16 atoms, 36 k-points): 45 min on 16 vCPUs (AMD EPYC).", "pydefect, finite-size charge corrections, 88 runs: 1 to 3 s each on 4 vCPUs, summing to 3.5 min.", "Its runs, timed or not, include those on the perfect crystal, and any on an element, but not those behind its hull of competing phases."]}}